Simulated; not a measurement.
{"formula": "Cr0.5Fe0.5B4", "space_group": "Pnnm", "property": "random alloy", "of": {"alloy": "Cr1-xFexB4", "x": 0.5}, "method": {"name": "r²SCAN on a special quasirandom cell of 80 atoms, at 0 K and without the entropy of mixing", "program": "The DFT code, and icet 4.0 for the arrangement", "known_error": "We have no test on such alloys, and in our tests on eight alloys of two metals, the mixing energy missed the measured or fitted one by 17 meV per atom on average, and by 48 in Cu–Au."}, "notes": ["Those differ slightly, which adds to the error of any difference between the runs, and can by itself fail a check.", "In our tests on metals, r²SCAN made strong magnets' moments 14% too large on average, and gave moments to many that have no magnetic order, which can also shift a mixing energy.", "The distances are means over each shared site's 12 nearest atoms.", "The formation energy is relative to antiferromagnetic bcc Cr, ferromagnetic bcc Fe and α-rhombohedral B.", "Our list of phases has no other structure of this formula, so none was compared.", "r²SCAN puts the magnetic metals Cr, Fe and Co too low in energy beside many of their compounds, so one that has been made can seem unstable, most of all where that element is among its competing phases. In our tests, the formation energies of CoSb, Co₂P, Zr₂Co, HfCo₂, FeGe, FeSi and Cr₃Si lay about 0.1 to 0.2 eV per atom above measured ones, but those of Pt's alloys with Cr or Fe (CrPt₃, FePt, FePt₃ and Fe₃Pt) lay about as far below."], "values": {"mixing_energy_meV_per_atom": -0.4, "interaction_parameter_eV_per_shared_site": -0.009, "formation_energy_eV_per_atom": -0.182, "net_spin_moment_μB_per_atom": 0.02, "mean_sizes_of_spin_moments_in_atomic_spheres_μB": {"Cr": 0.39, "Fe": 0.1}, "density_g_per_cm3": 4.46, "volume_Å3_per_atom": 7.24, "volume_above_vegards_law_percent": 0.5, "mean_nearest_neighbour_distances_Å": {"Cr–B": 2.15, "Fe–B": 2.15}}, "structure": {"cell": {"a": 4.619, "b": 5.339, "c": 2.936}, "sites": [[{"Cr": 0.5, "Fe": 0.5}, "2a", 0, 0, 0], ["B", "4g", 0.1644, 0.3694, 0], ["B", "4g", 0.2355, 0.6843, 0]], "relaxed_in": "r²SCAN", "starting_structure": "one between the relaxed CrB4 and FeB4, both begun in the structure of CrB4, which is a calculated one from the Materials Project"}, "ground_state": {"method": "r²SCAN", "program": "dft", "energy_above_hull_meV_per_atom": 7}, "notes_on_the_results": {"notes": ["Among measured and predicted phases the hull is of CrB4 (Pnnm), B and FeB (Cmcm), and lies 7 meV per atom below the end members in this structure, from which the mixing energy is taken.", "The mixing energy takes the end members on the cell's own k-points, and would be −0.3 meV per atom with them on their usual meshes. In our tests on small cells of metals, the k-points left errors of up to 4 meV per atom in the mixing energy.", "The cell's spins were started in the ferromagnetic order that was found for FeB4. No other start was tried, so a lower state may exist, and a real alloy's spins may be disordered. The mixing energy is taken from each end member's own lowest state, which for CrB4 has no moments.", "Of its spins, 2 of the 6 on Cr ended against the net moment, and none had turned over.", "The structure is the supercell's average, in CrB4's symmetry, and the atoms lie up to 0.13 Å from its sites. A learned potential took the relaxation's first steps, and DFT finished it."]}, "run_times": {"this_property": ["r²SCAN single point, 35 runs (10 atoms): from 6 s (504 k-points, light settings) to 23 s (384 k-points, spin-polarised, light settings) on 4 vCPUs, summing to 6.4 min.", "r²SCAN single point, 43 runs (spin-polarised): from 5 s (10 atoms, 450 k-points, light settings) to 6.8 min (80 atoms, 150 k-points) on 16 vCPUs, summing to 13 min.", "r²SCAN relaxation, 22 runs: from 4 s (10 atoms, 540 k-points, 6 steps) to 11 min (80 atoms, 64 k-points, spin-polarised, 3 steps) on 16 vCPUs, summing to 19 min.", "r²SCAN single point with band energies, 3 runs (10 atoms): from 6 s (588 k-points, bands at 470 k-points) to 17 s (1,232 k-points, bands at 490 k-points, spin-polarised) on 16 vCPUs (AMD EPYC), summing to 34 s.", "r²SCAN single point with band energies, 2 runs (10 atoms, 588 k-points): 6 s (bands at 25 k-points) and 9 s (bands at 40 k-points) on 4 vCPUs (AMD EPYC).", "The learned potential PET-OMat, first guess at the structure, which DFT may not use (10 atoms): 5 s on 4 vCPUs (AMD EPYC).", "r²SCAN single point (10 atoms, 400 k-points, spin-polarised, light settings): 61 s on 16 vCPUs (AMD EPYC).", "The learned potential PET-OMat, relaxations of the shaken end members, with the choice of their supercell (80 atoms): 18 s on 4 vCPUs (AMD EPYC).", "icet and the learned potential PET-OMat, search for a special quasirandom structure, and its relaxation to start DFT from (80 atoms): 22 s on 4 vCPUs (AMD EPYC).", "r²SCAN relaxation, unconverged (80 atoms, 64 k-points, spin-polarised, 7 steps): 7.7 min on 16 vCPUs (AMD EPYC).", "Together these used 12 vCPU-hours.", "Its runs, timed or not, include those on its pure end members."]}}